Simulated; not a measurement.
{"material": "Sn(100) on TiSi(001) (FeB structure)", "family": "metal films on silicides and a germanide", "design": {"metal": "Sn(100)", "substrate": "TiSi(001)"}, "interface": "Sn(100) on TiSi(001) (FeB structure)", "metal_structure": "β-tin", "model": "A clean film on a clean face, at 0 K. It is strained to a common cell with at least six of its atoms to a layer, and never to a smaller one or a multiple of that, even where the two lattices match, so it usually meets the face at many different sites. The work of adhesion is the work to part them, or twice the metal's surface energy if that is less. The contact angle follows from it by the Young–Dupré equation.", "method": "r²SCAN+rVV10 with PAW at 450 eV, in the DFT code. The learned potential PET-MAD searched for the face's reconstruction and the film's placing, and DFT relaxed the lowest that it found, with the ceramic's lower half held and the film's outer layers rigid. There is no dipole correction. Each material's crystal and surface energy, and an insulator's band edges, were calculated once beforehand, and aren't among this design's timed runs.", "check_against_measurements": {"summary": "No measurement of wetting was found for these crystals, so the values are unchecked. On insulating oxides and halides, the same method's changes were 0.73 J/m² off, against 0.84 for predicting none.", "properties": {}}, "caution": "Some of these results are doubtful; see the notes after them.", "work_of_adhesion_J_per_m2": 1.19, "work_to_part_J_per_m2": 1.64, "work_to_part_before_sides_relax_J_per_m2": 2.06, "work_to_part_by_PET_MAD_J_per_m2": 1.35, "given_back_as_sides_relax_J_per_m2": {"film": 0.23, "ceramic": 0.2}, "contact_angle_degrees": 0, "metal_surface_energy_J_per_m2": 0.59, "ceramic_surface_energy_mean_of_both_faces_J_per_m2": 2.23, "first_layer_above_highest_ceramic_atom_angstrom": 2.07, "first_layer_to_nearest_ceramic_atom": {"Sn–Ti": {"least_angstrom": 2.84, "mean_angstrom": 3.08, "film_atoms": 8, "film_atoms_near_the_least": 5, "near_means_within_angstrom": 0.35}, "Sn–Si": {"least_angstrom": 2.69, "mean_angstrom": 3.04, "film_atoms": 8, "film_atoms_near_the_least": 4, "near_means_within_angstrom": 0.35}}, "in_the_top_angstrom_of_a_cell_of_the_bare_face": "2 Si and 1 Ti", "area_angstrom2": 70.6, "film_principal_strains": [0.0072, -0.053], "angle_as_laid_between_film_shortest_in_plane_bond_and_face_shortest_repeat_degrees": 44.8, "k_mesh": [4, 3, 1], "crystals": ["TiSi is indexed in Pnma, with a = 6.490 Å, b = 3.627 Å, c = 4.982 Å, as DFT relaxed it. It started from the Materials Project's entry mp-7092, which PET-MAD relaxed first."], "structure_relaxed_by_PET_MAD": {"cell_angstrom": [[-6.49, 0.0, 0.0], [0.0, -10.882, 0.0], [0.0, 0.0, 30.979]], "elements": ["Ti", "Ti", "Ti", "Si", "Si", "Si", "Si", "Si", "Si", "Ti", "Ti", "Ti", "Ti", "Ti", "Ti", "Si", "Si", "Si", "Si", "Si", "Si", "Ti", "Ti", "Ti", "Ti", "Ti", "Ti", "Si", "Si", "Si", "Si", "Si", "Si", "Ti", "Ti", "Ti", "Ti", "Ti", "Ti", "Si", "Si", "Si", "Si", "Si", "Si", "Ti", "Ti", "Ti", "Sn", "Sn", "Sn", "Sn", "Sn", "Sn", "Sn", "Sn", "Sn", "Sn", "Sn", "Sn", "Sn", "Sn", "Sn", "Sn", "Sn", "Sn", "Sn", "Sn", "Sn", "Sn", "Sn", "Sn", "Sn", "Sn", "Sn", "Sn", "Sn", "Sn", "Sn", "Sn"], "positions_angstrom": [[-5.133, -6.347, 5.613], [-5.133, -2.719, 5.613], [-5.133, -9.974, 5.613], [-3.449, -4.533, 5.5], [-3.449, -0.906, 5.5], [-3.449, -8.161, 5.5], [-0.272, -4.533, 6.439], [-0.272, -0.906, 6.439], [-0.272, -8.161, 6.439], [-2.139, -6.347, 6.701], [-2.139, -2.72, 6.701], [-2.139, -9.974, 6.701], [-4.405, -4.534, 7.97], [-4.405, -0.906, 7.97], [-4.405, -8.161, 7.97], [-6.224, -6.348, 8.013], [-6.224, -2.72, 8.013], [-6.224, -9.975, 8.013], [-2.959, -6.348, 9.078], [-2.959, -2.72, 9.078], [-2.959, -9.975, 9.078], [-1.141, -4.534, 9.159], [-1.141, -0.907, 9.159], [-1.141, -8.162, 9.159], [-5.343, -6.361, 10.448], [-5.343, -2.723, 10.446], [-5.343, -9.962, 10.448], [-3.531, -4.539, 10.528], [-3.533, -0.902, 10.528], [-3.52, -8.161, 10.532], [-0.277, -4.566, 11.576], [-0.273, -0.878, 11.576], [-0.274, -8.16, 11.624], [-2.087, -6.349, 11.664], [-2.065, -2.72, 11.613], [-2.083, -9.976, 11.659], [-4.349, -4.535, 12.942], [-4.348, -0.904, 12.943], [-4.358, -8.162, 12.934], [-6.146, -6.326, 13.112], [-6.219, -2.724, 12.955], [-6.151, -9.996, 13.108], [-2.979, -6.405, 14.112], [-2.966, -2.721, 13.994], [-2.968, -9.912, 14.1], [-1.216, -4.526, 14.12], [-1.213, -0.922, 14.12], [-1.059, -8.156, 14.213], [-8.226, -13.637, 16.551], [-10.072, -11.198, 16.426], [-6.729, -16.72, 16.447], [-11.474, -19.063, 15.823], [-10.154, -15.994, 16.423], [-11.869, -13.554, 15.518], [-8.745, -19.014, 16.858], [-6.748, -21.378, 16.448], [-11.44, -13.829, 19.601], [-6.549, -11.072, 19.399], [-9.808, -16.516, 19.542], [-8.142, -19.305, 19.668], [-8.341, -13.515, 19.55], [-10.014, -21.712, 19.56], [-6.766, -16.292, 19.423], [-11.593, -18.974, 19.586], [-8.101, -14.013, 22.546], [-9.724, -11.293, 22.546], [-6.478, -16.734, 22.546], [-11.346, -19.454, 22.546], [-10.129, -16.054, 22.546], [-11.752, -13.333, 22.546], [-8.506, -18.774, 22.546], [-6.884, -21.495, 22.546], [-11.346, -14.013, 25.479], [-6.478, -11.293, 25.479], [-9.724, -16.734, 25.479], [-8.101, -19.454, 25.479], [-8.507, -13.333, 25.479], [-10.129, -21.495, 25.479], [-6.884, -16.054, 25.479], [-11.752, -18.774, 25.479]]}, "structure_relaxed_by_DFT": {"cell_angstrom": [[-6.49, 0.0, 0.0], [0.0, -10.882, 0.0], [0.0, 0.0, 30.979]], "elements": ["Ti", "Ti", "Ti", "Si", "Si", "Si", "Si", "Si", "Si", "Ti", "Ti", "Ti", "Ti", "Ti", "Ti", "Si", "Si", "Si", "Si", "Si", "Si", "Ti", "Ti", "Ti", "Ti", "Ti", "Ti", "Si", "Si", "Si", "Si", "Si", "Si", "Ti", "Ti", "Ti", "Ti", "Ti", "Ti", "Si", "Si", "Si", "Si", "Si", "Si", "Ti", "Ti", "Ti", "Sn", "Sn", "Sn", "Sn", "Sn", "Sn", "Sn", "Sn", "Sn", "Sn", "Sn", "Sn", "Sn", "Sn", "Sn", "Sn", "Sn", "Sn", "Sn", "Sn", "Sn", "Sn", "Sn", "Sn", "Sn", "Sn", "Sn", "Sn", "Sn", "Sn", "Sn", "Sn"], "positions_angstrom": [[-5.133, -6.347, 5.613], [-5.133, -2.719, 5.613], [-5.133, -9.974, 5.613], [-3.449, -4.533, 5.5], [-3.449, -0.906, 5.5], [-3.449, -8.161, 5.5], [-0.272, -4.533, 6.439], [-0.272, -0.906, 6.439], [-0.272, -8.161, 6.439], [-2.139, -6.347, 6.701], [-2.139, -2.72, 6.701], [-2.139, -9.974, 6.701], [-4.405, -4.534, 7.97], [-4.405, -0.906, 7.97], [-4.405, -8.161, 7.97], [-6.224, -6.348, 8.013], [-6.224, -2.72, 8.013], [-6.224, -9.975, 8.013], [-2.959, -6.348, 9.078], [-2.959, -2.72, 9.078], [-2.959, -9.975, 9.078], [-1.141, -4.534, 9.159], [-1.141, -0.907, 9.159], [-1.141, -8.162, 9.159], [-5.352, -6.361, 10.455], [-5.348, -2.719, 10.459], [-5.352, -9.96, 10.454], [-3.527, -4.539, 10.529], [-3.526, -0.901, 10.528], [-3.518, -8.161, 10.532], [-0.283, -4.568, 11.577], [-0.283, -0.871, 11.58], [-0.282, -8.159, 11.625], [-2.101, -6.348, 11.681], [-2.077, -2.719, 11.622], [-2.099, -9.97, 11.674], [-4.361, -4.542, 12.924], [-4.359, -0.89, 12.919], [-4.356, -8.162, 12.909], [-6.177, -6.337, 13.102], [-6.242, -2.721, 12.959], [-6.181, -9.981, 13.102], [-3.001, -6.394, 14.131], [-2.996, -2.715, 13.992], [-2.989, -9.918, 14.12], [-1.234, -4.517, 14.126], [-1.23, -0.922, 14.137], [-1.07, -8.152, 14.255], [-8.238, -13.665, 16.548], [-10.088, -11.183, 16.475], [-6.734, -16.732, 16.442], [-11.362, -19.079, 15.789], [-10.21, -16.011, 16.464], [-11.852, -13.528, 15.498], [-8.671, -18.996, 16.939], [-6.77, -21.351, 16.458], [-11.466, -13.82, 19.542], [-6.545, -11.14, 19.36], [-9.826, -16.544, 19.538], [-8.078, -19.317, 19.691], [-8.42, -13.51, 19.515], [-10.009, -21.654, 19.549], [-6.789, -16.248, 19.39], [-11.61, -18.971, 19.468], [-8.102, -14.017, 22.532], [-9.724, -11.296, 22.532], [-6.479, -16.737, 22.532], [-11.347, -19.458, 22.532], [-10.13, -16.057, 22.532], [-11.753, -13.336, 22.532], [-8.507, -18.778, 22.532], [-6.885, -21.498, 22.532], [-11.347, -14.017, 25.466], [-6.479, -11.296, 25.466], [-9.724, -16.737, 25.466], [-8.102, -19.458, 25.466], [-8.508, -13.337, 25.466], [-10.13, -21.498, 25.466], [-6.885, -16.057, 25.466], [-11.753, -18.778, 25.466]]}, "work_of_adhesion_is_capped": "The calculated work to part is larger than the metal's own work of cohesion, so the work of adhesion is the latter. The work to part is the interface's, and a margin of under about 0.1 J/m² doesn't settle which would break first.", "notes_on_the_results": {"warnings": ["The first layer has been pulled out of shape. For 1 of its 8 Sn, the nearest atom of the film's other layers is 4.07 Å away, against 3.04 Å as it was laid. Parting the film just behind that layer wasn't calculated."]}, "run_times": ["search of a film's placings with PET-MAD (80 atoms): 66 s on 16 vCPUs (AMD EPYC).", "r²SCAN+rVV10 relaxation of a slab, 5 runs (32 to 80 atoms): 54 to 402 s each on 16 vCPUs (AMD EPYC)."]}